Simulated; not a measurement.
{"series": "Ir(chd)* → Ir(cyclo[CH2CHCHCHCHCH])* + H* (chd is 1,3-cyclohexadiene, C6H8), on the clean faces of conductors", "what_changes": "the face", "about": "These values are gathered from the members' own records, and the series may have further members that aren't given here. A pair of members is compared in the methods that have both. The methods disagree on it if two put it in opposite orders, each by more than any stated margin, and it's otherwise too close to tell if one is within that margin. Signs are counted likewise. A percentage is null where the mean size is within the margin. Agreement between methods doesn't show that they're right.", "quantities": [{"quantity": "the reaction's energy, in eV", "methods_and_checks": ["Plane-wave PAW DFT. rev-vdW-DF2 made the structures and vibrations, from starts that learned potentials proposed, and r²SCAN+rVV10, optB88-vdW and RPBE are single points on those structures. optB88-vdW is close kin to rev-vdW-DF2, so their agreement shows little, and RPBE has no dispersion, so it binds large fragments too weakly. A star marks what is adsorbed. Each fragment is alone in its cell on a clean face, where a film that grows is crowded and rough. Energies are electronic, with no zero-point energy unless they say so. Against 9 binding energies of H, O and small molecules on Ru, Rh and Ir, derived from measurements, the mean absolute error was 0.33 eV (29% of the mean size) in rev-vdW-DF2, 0.49 (43%) in r²SCAN+rVV10, 0.33 (29%) in optB88-vdW and 0.29 (25%) in RPBE. In rev-vdW-DF2, all of them were too strong. RPBE's error is mostly that of NH₃ and two alkanes, which it binds too weakly or not at all. In rev-vdW-DF2, 7 differences between them of over 0.2 eV (0.61 on average) were 25% off, and 100% had the right sign. So rev-vdW-DF2 missed our pass mark (0.2 eV and 25%, with differences under 50% off and 85% right in sign). Trends between faces are barely tested. No measured case had a halogen, a precursor or a large ligand, or was on Mo or a compound. In all 26 whole reactions that were checked against tabulated enthalpies (of metal halides, carbonyls and RuO₄), all four methods put the way from the gaseous precursor to the film too far uphill, by a mean 1.6 to 1.9 eV a molecule (47% to 57% of the mean size). Their spread doesn't show this error, and how it's shared among the steps is unknown."], "members": [{"member": "Ir(100)", "rev-vdW-DF2": -0.42, "r²SCAN+rVV10": -0.53, "optB88-vdW": -0.35, "RPBE": -0.26}, {"member": "Ir(111)", "rev-vdW-DF2": -0.08, "r²SCAN+rVV10": -0.14, "optB88-vdW": -0.04, "RPBE": 0.04}, {"member": "Ir(211)", "rev-vdW-DF2": -0.58, "r²SCAN+rVV10": -0.7, "optB88-vdW": -0.5, "RPBE": -0.48}], "agreement": {"margin": 0.05, "all methods but RPBE": {"on_each_member's_sign": {"agree": 2, "disagree": 0, "too_close_to_tell": 1}, "on_each_pair's_order": {"agree": 3, "disagree": 0}}, "all methods": {"on_each_member's_sign": {"agree": 2, "disagree": 0, "too_close_to_tell": 1}, "on_each_pair's_order": {"agree": 3, "disagree": 0}}, "r²SCAN+rVV10 against rev-vdW-DF2": {"on_each_member's_sign": {"agree": 3, "disagree": 0}, "on_each_pair's_order": {"agree": 3, "disagree": 0}, "mean_difference": -0.0967, "mean_absolute_difference_as_percent_of_the_mean_size": 26.9, "mean_absolute_difference_in_changes_between_members_as_percent_of_their_mean_size": 12.0}, "optB88-vdW against rev-vdW-DF2": {"on_each_member's_sign": {"agree": 2, "disagree": 0, "too_close_to_tell": 1}, "on_each_pair's_order": {"agree": 3, "disagree": 0}, "mean_difference": 0.0633, "mean_absolute_difference_as_percent_of_the_mean_size": 17.6, "mean_absolute_difference_in_changes_between_members_as_percent_of_their_mean_size": 8.0}, "RPBE against rev-vdW-DF2": {"on_each_member's_sign": {"agree": 2, "disagree": 0, "too_close_to_tell": 1}, "on_each_pair's_order": {"agree": 3, "disagree": 0}, "mean_difference": 0.127, "mean_absolute_difference_as_percent_of_the_mean_size": 35.2, "mean_absolute_difference_in_changes_between_members_as_percent_of_their_mean_size": 12.0}}}, {"quantity": "the barrier, as the rise from the reactants to the highest of them, the top and the products, in eV", "methods_and_checks": ["Plane-wave PAW DFT. rev-vdW-DF2 made the structures and vibrations, from starts that learned potentials proposed, and r²SCAN+rVV10, optB88-vdW and RPBE are single points on those structures. optB88-vdW is close kin to rev-vdW-DF2, so their agreement shows little, and RPBE has no dispersion, so it binds large fragments too weakly. A star marks what is adsorbed. Each fragment is alone in its cell on a clean face, where a film that grows is crowded and rough. Energies are electronic, with no zero-point energy unless they say so. Against 15 barriers of small molecules on Ru, Rh, Ir and NiAl, derived from measurements (three are those of functionals that match molecular beams, one of them RPBE), the mean absolute error was 0.41 eV (46% of the mean size) in rev-vdW-DF2, 0.50 (55%) in r²SCAN+rVV10, 0.35 (39%) in optB88-vdW and 0.16 (18%) in RPBE. On average rev-vdW-DF2 put the 7 from the gas 0.56 eV (77%) too low, the 5 splittings on the surface 0.29 eV (31%) too low and the 3 recombinations 0.28 eV (22%) too high. In rev-vdW-DF2, 29 differences between them of over 0.2 eV (0.87 on average) were 58% off, and 86% had the right sign. So rev-vdW-DF2 missed our pass mark (0.2 eV and 25%, with differences under 50% off and 85% right in sign). RPBE met it. Trends between faces are barely tested. No measured case had a halogen, a precursor or a large ligand, or was on Mo or a silicide. In all 26 whole reactions that were checked against tabulated enthalpies (of metal halides, carbonyls and RuO₄), all four methods put the way from the gaseous precursor to the film too far uphill, by a mean 1.6 to 1.9 eV a molecule (47% to 57% of the mean size). Their spread doesn't show this error, and how it's shared among the steps is unknown."], "members": [{"member": "Ir(100)", "rev-vdW-DF2": 0.44, "r²SCAN+rVV10": 0.36, "optB88-vdW": 0.57, "RPBE": 1.09}, {"member": "Ir(111)", "rev-vdW-DF2": 0.57, "r²SCAN+rVV10": 0.59, "optB88-vdW": 0.58, "RPBE": 0.87}, {"member": "Ir(211)", "rev-vdW-DF2": 0.36, "r²SCAN+rVV10": 0.31, "optB88-vdW": 0.45, "RPBE": 0.44}], "agreement": {"margin": 0.05, "all methods but RPBE": {"on_each_member's_sign": {"agree": 3, "disagree": 0}, "on_each_pair's_order": {"agree": 1, "disagree": 0, "too_close_to_tell": 2}}, "all methods": {"on_each_member's_sign": {"agree": 3, "disagree": 0}, "on_each_pair's_order": {"agree": 1, "disagree": 1, "too_close_to_tell": 1}}, "r²SCAN+rVV10 against rev-vdW-DF2": {"on_each_member's_sign": {"agree": 3, "disagree": 0}, "on_each_pair's_order": {"agree": 2, "disagree": 0, "too_close_to_tell": 1}, "mean_difference": -0.0367, "mean_absolute_difference_as_percent_of_the_mean_size": 10.9, "mean_absolute_difference_in_changes_between_members_as_percent_of_their_mean_size": 47.6}, "optB88-vdW against rev-vdW-DF2": {"on_each_member's_sign": {"agree": 3, "disagree": 0}, "on_each_pair's_order": {"agree": 2, "disagree": 0, "too_close_to_tell": 1}, "mean_difference": 0.0767, "mean_absolute_difference_as_percent_of_the_mean_size": 16.8, "mean_absolute_difference_in_changes_between_members_as_percent_of_their_mean_size": 57.1}, "RPBE against rev-vdW-DF2": {"on_each_member's_sign": {"agree": 3, "disagree": 0}, "on_each_pair's_order": {"agree": 2, "disagree": 1}, "mean_difference": 0.343, "mean_absolute_difference_as_percent_of_the_mean_size": 75.2, "mean_absolute_difference_in_changes_between_members_as_percent_of_their_mean_size": 271.4}}}]}